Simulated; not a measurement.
{"formula": "Cs2LiCr(CN)6", "space_group": "Fm-3m", "property": "electronic permittivity and Born charges", "method": {"name": "HSE06 perturbation theory, with the ions held, on the structure from r²SCAN, in its magnetic order and averaged over that order's domains", "program": "dft", "known_error": "In our tests of HSE06 on 15 magnetic insulators, beside four in which it gave no value or didn't finish, the electronic permittivity was typically 6% from the measured one, and no crystal's mean error was much over 10%, except in two compounds of Eu, whose values were 20 and 51% too high."}, "notes": ["The indices and the reflectance, at normal incidence, hold well below the gap and above the vibrations, and the polarisability is by Clausius and Mossotti's relation.", "Tensors have x along a and y in the plane of a and b, and a Born tensor is that of the atom at its site's listed position, with a row for each direction of the field.", "The remaining notes are on the crystal's structure and ground state.", "r²SCAN can choose the wrong magnetic order, or give one to a crystal that really has none."], "caution": "Some of these results are doubtful; see the notes after them.", "structure": {"cell": {"a": 10.765}, "sites": [["Cs", "8c", 0.25, 0.25, 0.25], ["Li", "4a", 0, 0, 0], ["Cr", "4b", 0.5, 0.5, 0.5], ["C", "24e", 0.3106, 0, 0], ["N", "24e", 0.2026, 0, 0]], "relaxed_in": "r²SCAN", "starting_structure": "a calculated one from the Materials Project"}, "values": {"electronic_permittivity": 2.46, "refractive_index": 1.57, "principal_refractive_indices": [1.569, 1.569, 1.569], "birefringence": 0.0, "reflectance_below_the_gap": 0.049, "electronic_polarisability_Å3_per_formula_unit": 24.4, "electronic_permittivity_tensor": [[2.46, 0, 0], [0, 2.46, 0], [0, 0, 2.46]], "born_charges_e": [{"site": "Cs", "mean": 1.26}, {"site": "Li", "mean": 1.43}, {"site": "Cr", "mean": 1.34}, {"site": "C", "mean": -0.16, "tensor": [[-0.21, 0, 0], [0, -0.14, 0], [0, 0, -0.14]]}, {"site": "N", "mean": -0.72, "tensor": [[-0.92, 0, 0], [0, -0.62, 0], [0, 0, -0.62]]}]}, "ground_state": {"method": "r²SCAN", "program": "dft", "energy_above_hull_meV_per_atom": 163, "magnetic_order": "antiferromagnetic"}, "notes_on_the_results": {"notes": ["The structure's stability wasn't tested in HSE06. In r²SCAN a vibration at Γ is imaginary, at 46i cm⁻¹.", "The remaining notes are on the crystal's structure and ground state.", "Without a U, the gap in r²SCAN of a compound with moments on an open d shell can be several times too narrow."]}, "run_times": {"this_property": ["HSE06 single point (32 atoms, 8 k-points, spin-polarised): 41 s on 16 vCPUs (Intel Xeon).", "HSE06 DFPT permittivity and Born charges with their ground state (32 atoms, 8 k-points, further k-points of its own for the field's response, spin-polarised): 5.5 min on 32 vCPUs (Intel Xeon).", "Together these used 3.1 vCPU-hours."]}}